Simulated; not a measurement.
{"formula": "Sr2ScAu4Ga3", "space_group": "P-4m2", "property": "Mössbauer parameters", "of": {"nucleus": "197Au"}, "method": {"name": "r²SCAN", "program": "dft", "known_error": "Those of linear gold(I) were 11 to 38% too small, and those of square-planar gold(III) up to 1.9 mm/s off, most of all where the measured one is near zero."}, "notes": ["Spin–orbit coupling is left out, which can move the gradients at and beside Au. In our tests it moved some heavy elements' by next to nothing, and Bi's in Bi₂Se₃ by over half.", "The line was fitted to shifts from −1.47 to +2.45 mm/s, so one outside that range may be further off."], "values": {"sites": {"Au1": {"isomer_shift_mm_per_s": null, "quadrupole_splitting_mm_per_s": 0.82, "Vzz_1e21_V_per_m2": 7.7, "asymmetry": 0, "Vzz_axis": "along c"}, "Au2": {"isomer_shift_mm_per_s": null, "quadrupole_splitting_mm_per_s": 0.79, "Vzz_1e21_V_per_m2": 7.42, "asymmetry": 0, "Vzz_axis": "along c"}, "Au3": {"isomer_shift_mm_per_s": null, "quadrupole_splitting_mm_per_s": 2.85, "Vzz_1e21_V_per_m2": 26.8, "asymmetry": 0.14, "Vzz_axis": "at right angles to c"}}}, "structure": {"cell": {"a": 4.482, "c": 11.006}, "sites": [["Sr", "2g", 0, 0.5, 0.2656], ["Sc", "1a", 0, 0, 0], ["Au", "1c", 0.5, 0.5, 0.5], ["Au", "1d", 0, 0, 0.5], ["Au", "2g", 0, 0.5, 0.8547], ["Ga", "1b", 0.5, 0.5, 0], ["Ga", "2g", 0, 0.5, 0.6229]], "relaxed_in": "r²SCAN", "starting_structure": "a calculated one from the Alexandria database"}, "ground_state": {"method": "r²SCAN", "program": "dft", "energy_above_hull_meV_per_atom": 93, "magnetic_order": "none"}, "notes_on_the_results": {"notes": ["The parameters are for atoms at rest. Velocities are for the γ ray of 77.3 keV. The splitting has the sign of eQVzz, for the ground level's tabulated quadrupole moment Q of +547 mb (Stone, IAEA, INDC(NDS)-0833, 2021). A site's number counts its element's sites in the structure's order.", "At Au1 the isomer shift comes out as +3.84 mm/s.", "At Au2 the isomer shift comes out as +3.63 mm/s.", "At Au3 the isomer shift comes out as +5.64 mm/s.", "By Löwdin's projections in the DFT code, Au1's d orbitals hold 9.61 electrons, and dxy + dx²−y² − (dxz + dyz)/2 − dz² is +0.01, with z along the axis of Vzz; Au2's d orbitals hold 9.61 electrons, and dxy + dx²−y² − (dxz + dyz)/2 − dz² is 0.00, with z along the axis of Vzz; Au3's d orbitals hold 9.56 electrons, and dxy + dx²−y² − (dxz + dyz)/2 − dz² is +0.01, with z along the axis of Vzz. These counts move charge from anions to cations, so they compare only between sites with like neighbours, and to about 0.03 electron. A positive imbalance makes Vzz more positive, but uneven p orbitals, which aren't counted, often outweigh it.", "The isomer shift is against a source in Pt, from the density at the nucleus by a straight line that is fitted to the measured shifts of 12 sites. It misses those by nearly a fifth of their range, so the shift isn't given as a value."]}, "run_times": {"this_property": ["r²SCAN single point with electric field gradients (10 atoms, 1,690 k-points): 84 s on 4 vCPUs (Intel Xeon).", "r²SCAN single point with electric field gradients on a coarser k-mesh as a check (10 atoms, 784 k-points): 1.8 min on 4 vCPUs (Intel Xeon).", "r²SCAN single point (10 atoms, 384 k-points): 86 s on 4 vCPUs (Intel Xeon).", "Together these used 19 vCPU-minutes."]}}